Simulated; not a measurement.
{"formula": "CuMgInTe3", "space_group": "Cm", "property": "point defect", "of": {"defect": "Cu vacancy"}, "method": {"name": "r²SCAN+rVV10 supercell at one k-point, searched from several starting structures in PBEsol, corrected for its size, and set against HSE06's band edges", "program": "VASP 6.6.1, with our DFT code for the band edges and the permittivity, and pydefect 0.10.1 for the correction"}, "notes": ["Charges from +1 to −1 were calculated, in a supercell of 48 atoms whose images lie 10.9 Å apart. There, at one mean-value k-point, away from Γ, VASP relaxed six defect structures with PBEsol, and then, with r²SCAN+rVV10, the best at each charge that the defect held. A relaxation stops, often at its first step in the second functional, once it is predicted to gain under 4 meV more in the first or 8 meV in the second, and that gain is counted. One that runs out of steps may have up to 50 meV left. The size correction (after Kumagai and Oba) uses a static permittivity of 10.5 to 11.0 by axis.", "The remaining notes are on the crystal's structure and ground state.", "r²SCAN+rVV10 puts Cu's and Ag's filled d levels too high, so such a compound's gap is typically 0.6 to 1.1 eV too narrow, and can close.", "With spin–orbit coupling a gap in r²SCAN+rVV10 is usually too narrow, so it needn't be nearer the real one than the gap without."], "caution": "Some of these results are doubtful; see the notes after them.", "structure": {"cell": {"a": 14.748, "b": 4.443, "c": 6.277, "beta": 115.18}, "sites": [["Cu", "2a", 0, 0, 0], ["Mg", "2a", 0.3384, 0, 0.3245], ["In", "2a", 0.6631, 0, 0.6373], ["Te", "2a", 0.1572, 0, 0.9131], ["Te", "2a", 0.4985, 0, 0.2042], ["Te", "2a", 0.8448, 0, 0.5957]], "relaxed_in": "r²SCAN+rVV10", "starting_structure": "a calculated one, made by putting other elements into a structure from the Materials Project or the Crystallography Open Database and relaxing it with the learned potential PET-OMat"}, "values": {"host_band_gap_eV": 1.42, "stable_charges": [0, -1], "further_charges_may_be_stable": true, "transition_levels": [{"charges": "0/-1", "above_valence_band_eV": null, "below_conduction_band_eV": null}], "formation_energy_with_fermi_level_at_valence_band_top_eV": {"0": null, "-1": 0.78}, "formation_energy_with_fermi_level_in_mid_gap_eV": 0.07, "growth_for_these_energies": {"favours_the_defect": "most", "chemical_potentials_from_elements_at_0_K_eV": {"Cu": -0.19}, "in_equilibrium_with": ["the phases into which the crystal would decompose, in its place", "solid MgTe from the Materials Project", "solid CuInTe₂ from the Materials Project", "solid MgTe₂ from the Materials Project", "solid MgIn₂Te₄ from the Materials Project"]}, "opposite_growth": {"chemical_potentials_from_elements_at_0_K_eV": {"Cu": 0.0}, "in_equilibrium_with": ["the phases into which the crystal would decompose, in its place", "elemental Cu"], "adds_to_formation_energy_eV": 0.19}}, "ground_state": {"method": "r²SCAN+rVV10", "program": "our DFT code", "energy_above_hull_meV_per_atom": 27, "magnetic_order": "none"}, "notes_on_the_results": {"notes": ["Aligned by the mean electrostatic potential, HSE06's valence-band top lies 0.45 eV below r²SCAN+rVV10's, and its conduction-band bottom 0.12 eV above r²SCAN+rVV10's, whose gap is 0.86 eV with the supercell's settings. These values leave out spin–orbit coupling, which narrows the ground state's gap by 0.12 eV. Unless it is said below, a deep level stays put while those edges move, so its depth changes by that edge's shift.", "The level (0/−1) isn't settled: at a charge of 0, the search for a trapped hole found only one that has at most a quarter of its orbital on any one atom, and whose depth this method can't give. It isn't known whether the defect can turn positive.", "At a charge of −1, its 4 nearest Te (at first 2.57 to 2.60 Å away) move about 0.1 Å inwards.", "These energies put the crystal 27 meV per atom above its competing phases of other formulas, which is within the functional's error, so it is taken as level with them, which narrows the chemical potentials' range or fixes them.", "These further numbers aren't settled. By r²SCAN+rVV10's own states, at +1, 0 and −1, (0/−1) lies 0.22 eV inside the valence band. A carrier in a wide orbital is counted from its band edge there, and moves with it from r²SCAN to HSE06. The energy of a hole in a wide orbital depends on the cell. At its one k-point, the perfect crystal's highest filled level lies 0.40 eV below the valence-band top. At a charge of 0 the search for a trapped hole found one that is bound by 0.09 eV, but only 17% of it lies on its leading atom. The distortion that traps the hole costs 0.11 eV, so that its light would peak at 1.22 eV.", "These numbers aren't settled, and are only for information. With the Fermi level at the valence-band top, the formation energy came out at 0.73 eV or less at a charge of 0. A bound isn't a run's energy, but that of the next charge with a weakly bound carrier added.", "With the Fermi level at the valence-band top, the formation energy is 1.49 eV at a charge of +1. By these runs that charge is never stable, and in a larger cell the defect may not keep it.", "With the Fermi level less than 0.64 eV below the conduction-band bottom its energy is below zero, so it would form until it had pushed the Fermi level back."], "on_the_method": {"known_error": "This sort of defect wasn't checked systematically, but donors' levels deeper than 0.1 eV were 0.4 eV from measured ones on average, and anion vacancies' 0.6 eV; formation energies were 0.5 eV off for Schottky and Frenkel pairs, nearly all in halides, and a like calculation of neutral oxygen vacancies was 0.8 eV off."}}, "run_times": {"this_property": ["Our DFT code, r²SCAN single point, 2 runs (6 atoms): 12 s (48 k-points) and 22 s (192 k-points) on 4 vCPUs (AMD EPYC).", "Our DFT code, r²SCAN single point with band energies, 2 runs (6 atoms, 135 k-points): 18 s (bands at 22 k-points) and 35 s (bands at 164 k-points) on 4 vCPUs (AMD EPYC).", "Our DFT code, HSE06 single point with band energies (6 atoms, 72 k-points, bands at 3 k-points): 80 s on 16 vCPUs (AMD EPYC).", "Our DFT code, r²SCAN single point with band energies (6 atoms, 135 k-points, bands at 4 k-points): 12 s on 4 vCPUs (Intel Xeon 6975P-C).", "Our DFT code, r²SCAN DFPT Γ-point phonons, permittivity and Born charges with their ground state (6 atoms, 135 k-points, further k-points of its own for the field's response): 4.6 min on 4 vCPUs (Intel Xeon 6975P-C).", "pydefect, finite-size charge corrections, 13 runs: 1 to 4 s each on 4 vCPUs, summing to 27 s.", "Its runs, timed or not, include those on the perfect crystal, and any on an element, but not those behind its hull of competing phases."]}}